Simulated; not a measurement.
{"formula": "Sc3Cu8Zn", "space_group": "R3m", "property": "optical response and colour of a metal", "method": {"name": "r²SCAN", "program": "dft", "known_error": "In our tests on 21 metals, its reflectance near 633 nm missed the measured one by 4 percentage points in the median, but by 19 to 28 in copper, TiN and AuAl₂, and in an earlier test by 38 in VN."}, "notes": ["The spectrum is that of independent particles, without local fields or spin–orbit coupling. The free electrons' damping isn't calculated, but taken as 0.1 eV. The transitions between bands are smeared by 0.1 eV, and their lifetimes, which would smooth peaks and dips, are left out.", "A reflectance is a flat surface's at normal incidence, and the colour is that of its mirror reflection in daylight. They and ε are means over polarisations. The film is free-standing and has that mean ε, and the sunlight is AM1.5G. The sphere is far smaller than the wavelength, and a value for a range is a mean over photon energy.", "r²SCAN puts the filled d bands of Cu too high, so any transitions from them begin too low, in a true metal by some tenths of an eV.", "The lowest plasmon is taken as the first energy at which ε₁ rises through zero with an ε₂ under 2, or under 5 if that zero is sharp. The strongest peak of energy loss can lie far higher. Over 8 eV ε₁ often grazes zero, so the plasmon can be many eV wide, and another zero could have counted. Its energy hasn't been tested against measurement."], "structure": {"cell": {"a": 4.919, "c": 24.36}, "sites": [["Sc", "3a", 0, 0, 0], ["Sc", "3a", 0, 0, 0.1265], ["Sc", "3a", 0, 0, 0.5137], ["Cu", "3a", 0, 0, 0.3179], ["Cu", "3a", 0, 0, 0.8191], ["Cu", "9b", 0.1668, 0.8332, 0.4013], ["Cu", "9b", 0.1686, 0.8314, 0.9021], ["Zn", "3a", 0, 0, 0.6351]], "relaxed_in": "r²SCAN", "starting_structure": "a calculated one from the Alexandria database"}, "values": {"unscreened_plasma_energy_of_free_electrons_eV": 3.53, "least_unscreened_plasma_energy_over_polarisations_eV": 3.4, "polarisation_of_plasmon_and_onset": "none, as they are those of the mean ε", "lowest_plasmon_eV": 12.28, "interband_onset_eV": null, "reflectance_percent": {"450 nm": 51, "550 nm": 59, "633 nm": 58, "650 nm": 58}, "permittivity_at_633_nm": {"ε1": -4.6, "ε2": 19}, "interband_ε2": {"0.5 eV": 105, "0.75 eV": 66, "1 eV": 38, "1.25 eV": 26, "1.5 eV": 18, "2 eV": 19, "3 eV": 12, "5 eV": 7.7}, "plasmonic_quality_−ε1/ε2_at_633_nm": 0.24, "colour_CIELAB": {"L*": 81, "a*": -1, "b*": 7, "C*": 7}, "sunlight_absorbed_by_an_opaque_piece_percent": 36, "daylight_through_a_10_nm_film_percent": 27, "width_of_hyperbolic_range_eV": 0.0, "absorption_of_a_small_sphere_in_water_um2_per_um3": {"400 to 700 nm": 19, "700 to 1350 nm": 5.5}, "mean_interband_ε2_from_800_to_2500_nm": 46}, "ground_state": {"method": "r²SCAN", "program": "dft", "energy_above_hull_meV_per_atom": 31, "magnetic_order": "none"}, "notes_on_the_results": {"notes": ["The free electrons' plasma energy is 3.53 eV (3.4 across c and 3.8 along c). With the transitions between bands, the lowest plasmon lies at 12.28 eV, where the mean ε₁ rises through zero and ε₂, with the free electrons' part, is 1.2.", "The mean ε₂ of the transitions between bands is already over 1 at 0.3 eV, the lowest energy that is looked at, so no onset is given. A clear window, in which it stays under 1 just above the plasmon, is looked for only where the plasmon lies under 5 eV.", "The absorption of a small sphere of it in water has no strong, clear peak between 0.5 and 5 eV, but rises to 70 μm² per μm³ by 5 eV. The sphere's plasmon needs ε₁ near −3.5 and a small ε₂."]}, "run_times": {"this_property": ["r²SCAN single point with independent-particle optics (12 atoms, 392 k-points, 169 bands, k·p interpolation between the k-points): 1.9 min on 4 vCPUs (AMD EPYC)."]}}